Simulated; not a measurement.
{"formula": "Ca5Rh2Zn5", "space_group": "C2/m", "property": "Bader charges", "method": {"name": "r²SCAN, with Bader's analysis of the density", "program": "our DFT code", "known_error": "In our tests on over 100 crystals, our DFT code's and VASP's mean charges of an element differed by 0.01 e in the median, and by about 0.3 e at most, in perchlorates, where our DFT code's match a calculation with all the electrons."}, "notes": ["Sites are numbered by element in the order of the structure's list, and are given only where an element's atoms differ by 0.05 e or more.", "A Bader charge is not an oxidation state: in a salt it's usually smaller, and in an alloy it also counts how the atoms share the space.", "Our own script averages the atoms' charges, and gives any maximum of the density on a bond between two like atoms of a non-metal or metalloid to those atoms.", "Electrons between the atoms, as in an electride, count as an atom's unless the density has a maximum there."], "values": {"mean_charges_e": {"Ca": 1.34, "Rh": -1.47, "Zn": -0.75}, "charges_of_unlike_sites_e": {"Zn1": -0.81, "Zn2": -0.47, "Zn3": -0.99}, "mean_basin_volumes_Å3": {"Ca": 15.3, "Rh": 28.8, "Zn": 29.0}}, "structure": {"cell": {"a": 15.584, "b": 4.132, "c": 11.462, "beta": 130.82}, "sites": [["Ca", "2a", 0, 0, 0], ["Ca", "4i", 0.2969, 0, 0.4173], ["Ca", "4i", 0.3803, 0, 0.1804], ["Rh", "4i", 0.3924, 0, 0.7447], ["Zn", "2c", 0, 0, 0.5], ["Zn", "4i", 0.0636, 0, 0.3287], ["Zn", "4i", 0.289, 0, 0.8402]], "relaxed_in": "r²SCAN", "starting_structure": "a calculated one from the Alexandria database"}, "ground_state": {"method": "r²SCAN", "program": "our DFT code", "energy_above_hull_meV_per_atom": 71, "magnetic_order": "none"}, "run_times": {"this_property": ["Our DFT code, r²SCAN single point with Bader charges (12 atoms, 375 k-points): 21 s on 16 vCPUs (AMD EPYC)."]}}